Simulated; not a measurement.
{"formula": "LaY5Al3", "space_group": "P-62m", "property": "magnetic ground state among collinear orders", "method": {"name": "r²SCAN", "program": "dft", "known_error": "On metals with no moment on V to Ni or in an f shell in our tests, it told rightly whether a magnet has a net moment or is an antiferromagnet in 4 of 7, gave moments to 7 of 18 that have no magnetic order, and made weak magnets' moments several times too large. Its competing phases and elements may have used any of our builds. Put on one zero, their energies agreed within 0.13 meV per atom in nine of ten, but about one magnetic run in fifty ended in another state."}, "notes": ["The moments are spins alone, and a site's is that within a sphere whose radius is about 0.4 of its atom's shortest bond.", "A label such as Y3 counts that element's sites, in the structure's order.", "The polarisation is averaged over about 0.1 eV."], "caution": "Some of these results are doubtful; see the notes after them.", "values": {"magnetic_order": "ferromagnetic", "kind_of_order_is_decided_in_this_method": false, "net_moment_μB_per_formula_unit": 1.89, "magnetisation_T": 0.09, "site_moments_μB": {"La": 0.2, "Y3": 0.19, "Y1": 0.12, "Y2": 0.12, "Al1": -0.03, "Al2": -0.03}, "spin_polarisation_at_fermi_level_percent": 17, "list_of_orders": [{"order": "parallel spins (0.3 μB on La and 0.1 μB on Y)", "energy_meV_per_magnetic_atom": 0}, {"order": "another order (0.3 μB on La and no moment on Y)", "energy_meV_per_magnetic_atom": 1.4}, {"order": "spins opposed in half of the La–La pairs at 3.36 Å and half of the Y–Y pairs at 3.36 Å (0.1 μB on Y)", "energy_meV_per_magnetic_atom": 2.4}]}, "structure": {"cell": {"a": 9.18, "c": 6.723}, "sites": [["La", "2e", 0, 0, 0.2235], ["Y", "3f", 0.3398, 0, 0], ["Y", "3g", 0.6847, 0, 0.5], ["Y", "4h", "1/3", "2/3", 0.2581], ["Al", "3f", 0.6653, 0, 0], ["Al", "3g", 0.3549, 0, 0.5]], "relaxed_in": "r²SCAN", "starting_structure": "a calculated one from the Alexandria database"}, "ground_state": {"method": "r²SCAN", "program": "dft", "energy_above_hull_meV_per_atom": 25}, "notes_on_the_results": {"notes": ["By their coarse meshes of k-points, the list's energies can be several meV off.", "The crystal's relaxation began in space group P6_3/mcm with 18 atoms in the primitive cell, and didn't keep that symmetry.", "The magnetic order is undecided, since the lowest states are too close to rank with confidence. One of them has opposed spins and no net moment, and the values are for another. DFT often gives a metal weak moments that the real one lacks, so this one's may not be real.", "This is the lowest state found from seven collinear starts. The list's distances and energies, per La or Y atom, are from rougher runs with fewer k-points, on the structure to which parallel spins first relaxed. With the two compared states relaxed and with the full k-points, the best other state (spins opposed in half of the La–La pairs at 3.36 Å) lies 2.8 meV per La or Y atom higher. The list leaves out further states, from +4.0 up.", "Parallel spins gain 9.1 meV per La or Y atom by a distortion that changes the crystal's symmetry, to which an opposed order led, and the comparison allows for that."]}}